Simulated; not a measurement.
{"formula": "Sc8IrCu2", "space_group": "C2/m", "property": "relaxed structure and formation energy", "method": {"name": "r²SCAN", "program": "dft", "known_error": "On alloys and other crystals with few anions or none in our tests, it missed measured formation enthalpies by 0.05 eV per atom and volumes by 1.5% on average. Its competing phases and elements may have used any of our builds. Put on one zero, their energies agreed within 0.13 meV per atom in nine of ten, but about one magnetic run in fifty ended in another state."}, "notes": ["A learned potential took the relaxation's first steps, and DFT finished it. No distortion of lower symmetry was looked for, except any that an order of spins or orbitals brings, so the crystal may be unstable against one.", "The values with spin–orbit coupling rest on a further run, with no atom moved and the spins started along c. All the others leave it out.", "The hull is built from a list of measured and predicted phases of these elements, in the same method. Most of those were relaxed by a learned potential and then loosely by DFT, which in a few left the potential's cell as it was.", "In our tests the cohesive energies of 22 transition metals missed by 0.4 eV per atom on average, and a compound carries its elements' errors in proportion.", "The states at the Fermi level are averaged over about 0.1 eV.", "A label such as Sc1 counts that element's sites, in the structure's order.", "The formation energy is relative to hcp Sc (ferromagnetic in r²SCAN, unlike the real metal; the moments lower that metal by about 40 meV per Sc atom), fcc Ir and fcc Cu.", "Our list of phases has no other structure of this formula, so none was compared."], "caution": "Some of these results are doubtful; see the notes after them.", "structure": {"cell": {"a": 15.841, "b": 4.745, "c": 6.261, "beta": 108.93}, "sites": [["Sc", "4i", 0.0939, 0, 0.4474], ["Sc", "4i", 0.1691, 0, 0.9756], ["Sc", "4i", 0.3052, 0, 0.6908], ["Sc", "4i", 0.4695, 0, 0.21], ["Ir", "2a", 0, 0, 0], ["Cu", "4i", 0.3184, 0, 0.2938]], "relaxed_in": "r²SCAN", "before_relaxation": {"source": "a guess, made by putting other elements into a known structure and scaling its cell", "space_group": "C2/m", "cell": {"a": 15.955, "b": 4.764, "c": 6.304, "beta": 108.93}, "sites": [["Sc", "4i", 0.0945, 0, 0.448], ["Sc", "4i", 0.1686, 0, 0.9744], ["Sc", "4i", 0.3049, 0, 0.6915], ["Sc", "4i", 0.47, 0, 0.2118], ["Ir", "2a", 0, 0, 0], ["Cu", "4i", 0.3185, 0, 0.293]]}}, "values": {"formation_energy_eV_per_atom": -0.365, "energy_above_hull_meV_per_atom": 1, "cohesive_energy_eV_per_atom": 4.65, "band_gap_eV": 0.0, "states_at_fermi_level_per_eV_per_atom": 0.41, "unenhanced_sommerfeld_coefficient_mJ_per_K2_per_mol_of_atoms": 0.98, "density_g_per_cm3": 5.07, "volume_Å3_per_atom": 20.23, "magnetic_order": "antiferromagnetic", "kind_of_order_is_decided_in_this_method": false, "net_moment_μB_per_formula_unit": 0.0, "formation_energy_with_spin_orbit_eV_per_atom": -0.364, "band_gap_with_spin_orbit_eV": 0.0, "states_at_fermi_level_with_spin_orbit_per_eV_per_atom": 0.42, "dimensions_of_bonding": 3, "is_polar": false, "nearest_neighbours_Å": {"Sc–Cu": 2.55, "Sc–Ir": 2.71}, "neighbours": {"Sc1": "1 Ir at 2.71 Å, 2 Cu at 2.95 Å and 10 Sc at 3.13 to 3.55 Å", "Sc2": "3 Cu (1 at 2.55 and 2 at 2.95 Å), 1 Ir at 2.73 Å and 9 Sc at 3.10 to 3.52 Å", "Sc3": "3 Cu (1 at 2.56 and 2 at 3.10 Å) and 10 Sc at 3.10 to 3.44 Å", "Sc4": "1 Cu at 2.61 Å, 2 Ir at 2.83 Å and 10 Sc at 3.08 to 3.55 Å", "Ir": "8 Sc (2 at 2.71, 2 at 2.73 and 4 at 2.83 Å) [cube]", "Cu": "9 Sc (3 at 2.55 to 2.61 and 6 at 2.95 to 3.10 Å)"}, "lowest_mixture_of_other_formulas": [{"formula": "Sc2Cu", "space_group": "Pnma", "share_of_atoms": 0.545, "formation_energy_eV_per_atom": -0.205, "structure_is_by_analogy": true}, {"formula": "Sc11Ir4", "space_group": "Fm-3m", "share_of_atoms": 0.341, "formation_energy_eV_per_atom": -0.746, "structure_is_from": "the Materials Project"}, {"formula": "Sc", "share_of_atoms": 0.114}], "energy_above_that_mixture_meV_per_atom": 1}, "notes_on_the_results": {"notes": ["The magnetic order is undecided, since the lowest states are too close to rank with confidence. Only some starts reach its moments, and DFT often gives such a metal moments that the real one lacks, so this one's may not be real."]}, "run_times": {"relaxation_and_ground_state": ["The learned potential PET-MAD, first guess at the structure, which DFT may not use (11 atoms): 11 s on 4 vCPUs (AMD EPYC).", "r²SCAN single point, 2 runs (11 atoms): 15 s (144 k-points, light settings) and 21 s (48 k-points, spin-polarised) on 4 vCPUs (AMD EPYC).", "r²SCAN single point, 19 runs: from 9 s (11 atoms, 144 k-points, spin-polarised, light settings) to 94 s (22 atoms, 72 k-points, spin-polarised, light settings) on 16 vCPUs (AMD EPYC), summing to 12 min.", "r²SCAN relaxation, 2 runs (11 atoms, 200 k-points, 5 steps): 16 s and 36 s (spin-polarised) on 16 vCPUs (AMD EPYC).", "r²SCAN single point with band energies (22 atoms, 225 k-points, bands at 178 k-points, spin-polarised): 4.3 min on 16 vCPUs (AMD EPYC).", "r²SCAN single point with density of states (22 atoms, 48 k-points, 384-point k-mesh for the density of states, spin-polarised): 35 s on 16 vCPUs (AMD EPYC).", "r²SCAN+SOC single point with density of states (22 atoms, 48 k-points, 384-point k-mesh for the density of states): 3.4 min on 16 vCPUs (AMD EPYC).", "Together these used 5.8 vCPU-hours."]}}